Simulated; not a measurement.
{"formula": "Ti9InAl2", "space_group": "P4/mmm", "property": "magnetic moments under pressure", "method": {"name": "r²SCAN, from cells of slightly less and more volume with the shape and atoms relaxed, at 0 K", "program": "dft", "known_error": "In our tests of r²SCAN on three strongly magnetic metals, the net moment's fall with pressure was within 12% of the measured one in two of them, but three times too small in YFe₂, and in 29 crystals whose d ln m/d ln V was 1 or more, another meta-GGA found no magnetic order in half, and typically differed by a factor of two in the rest."}, "notes": ["The remaining notes are on the crystal's structure and ground state.", "r²SCAN can give a metal moments that are too large, or that the real one lacks, and can choose the wrong order."], "caution": "The crystal's structure or ground state is in some doubt; see the notes after the results.", "structure": {"cell": {"a": 4.1, "c": 12.221}, "sites": [["Ti", "1a", 0, 0, 0], ["Ti", "2e", 0, 0.5, 0.5], ["Ti", "2g", 0, 0, 0.3366], ["Ti", "4i", 0, 0.5, 0.1749], ["In", "1c", 0.5, 0.5, 0], ["Al", "2h", 0.5, 0.5, 0.336]], "relaxed_in": "r²SCAN", "starting_structure": "a calculated one from the Alexandria database"}, "values": {"log_moment_slope_with_log_volume": 7.23, "hydrostatic_bulk_modulus_GPa": 101}, "ground_state": {"method": "r²SCAN", "program": "dft", "energy_above_hull_meV_per_atom": 29, "magnetic_order": "antiferromagnetic", "kind_of_order_is_decided_in_this_method": false}, "notes_on_the_results": {"notes": ["With 2% less and more volume (steps of 0.02 in ln V), and the shape and atoms relaxed, in the same magnetic order, the pressure changes by +2.09 and −1.94 GPa, which is a bulk modulus of 101 GPa. Each 1% of volume changes a by 0.38% and c by 0.25%.", "The integral of the spin density's size, which is 0.41 μB per atom, changes by −15.58% when squeezed and by +13.33% when stretched, so d ln m/d ln V is 7.23.", "The remaining notes are on the crystal's structure and ground state.", "The magnetic order is undecided, since the lowest states are too close to rank with confidence."]}, "run_times": {"this_property": ["r²SCAN relaxation in a fixed cell, 5 runs (12 atoms, 432 k-points, spin-polarised): from 36 s (1 step) to 58 s (3 steps) on 16 vCPUs (AMD EPYC), summing to 4.0 min."]}}